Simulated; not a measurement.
{"formula": "Al2O3", "space_group": "Pbcn", "property": "large polarons", "method": {"name": "r²SCAN, by Fröhlich's model and Feynman's solution of it, from the band masses, the Born charges and the vibrations at Γ", "program": "dft", "known_error": "In our tests on six simple semiconductors and halides, the electrons' coupling lay within 20% of the value that follows from measurements in five (listed by Devreese, arXiv:cond-mat/0004497) and was half of it in CuCl (whose measured phonon we took from memory), and holes, edges of d or f bands and compounds of Pb, Bi or Po weren't tested."}, "notes": ["Masses are in electron masses, at the polar phonons' energy from each band edge, and α is the Fröhlich coupling. The model leaves out short-range forces, which can trap a carrier whatever its α.", "The remaining notes are on the crystal's structure and ground state.", "The gap in r²SCAN is typically 20 to 30% too narrow, by our tests."], "structure": {"cell": {"a": 7.018, "b": 4.798, "c": 4.939}, "sites": [["Al", "8d", 0.1093, 0.2479, 0.031], ["O", "4c", 0, 0.9501, 0.25], ["O", "8d", 0.1541, 0.393, 0.3981]], "relaxed_in": "r²SCAN", "starting_structure": "a calculated one from the Materials Project"}, "values": {"electron_frohlich_coupling": 1.62, "electron_polaron_binding_meV": 172, "electron_polaron_mass_m_e": 0.53, "hole_frohlich_coupling": 4.69, "hole_polaron_binding_meV": 527, "hole_polaron_mass_m_e": null, "mean_longitudinal_polar_phonon_meV": 104}, "ground_state": {"method": "r²SCAN", "program": "dft", "energy_above_hull_meV_per_atom": 101, "magnetic_order": "none"}, "notes_on_the_results": {"notes": ["ε∞ is 3.18 and ε₀ is 11.6, and 1/ε∞ − 1/ε₀, as a mean over directions, is 0.227. The longitudinal polar modes that screen most lie at about 103 meV.", "Electrons, at Γ: the conductivity mass is 0.39, and α uses ⟨√m⟩² = 0.38. Summed over the polar modes, α is 1.62, and with a mean phonon of 104 meV the length √(ħ/2mω) is 9.8 Å. The polaron is bound by 172 meV, and its mass is 0.53.", "Holes, at Γ: the conductivity mass is 4.2, and α uses ⟨√m⟩² = 3.3. Summed over the polar modes, α is 4.69, and with a mean phonon of 105 meV the length √(ħ/2mω) is 3.3 Å. The polaron is bound by 527 meV, and its mass is 18. With the band's anisotropy, the coupling adds to the polaron's mass, to first order, as α = 5.89 would in a round band. By direction and band, the masses run from about 0.55 to 6.4 or more, so one mass stands for them only roughly. The polaron's mass counts as no value, since at so strong a coupling it rises steeply with any error in α, and the carrier may trap itself. Many carriers would lie further from the edge than the band was followed, so the conductivity mass and the polaron's mass are rough.", "Each band within 0.12 eV of an edge is calculated out to 0.4 Å⁻¹ from it, and interpolated smoothly between the calculated directions. The conductivity mass is from the carriers' mean squared speed in those bands, by Boltzmann's weights. Their kT is set to two fifths of the phonons' energy, so that a parabolic band's current would be carried at that energy.", "For the coupling and the range of masses, a band is taken as a parabola in each direction, which understates α and the polaron's mass where it flattens further out. Where it doesn't reach the phonons' energy, the parabola is fitted where it comes nearest to that, and is rough. In the coupling, a split-off band counts by its Boltzmann factor at 300 K, or is left out if it's over 0.04 eV away and flat in some direction. A polaron's mass is the conductivity mass times the factor that Feynman's whole solution gives for the ellipsoid that best fits its band.", "The remaining notes are on the crystal's structure and ground state.", "The crystal lies 101 meV per atom above another structure of this formula, a measured one (COD 2300448) in space group R-3c."]}, "run_times": {"this_property": ["r²SCAN DFPT Γ-point phonons, permittivity and Born charges with their ground state (20 atoms, 72 k-points, further k-points of its own for the field's response): 20 s on 16 vCPUs (AMD EPYC).", "r²SCAN single point with band energies (20 atoms, 72 k-points, bands at 56 k-points): 5 s on 16 vCPUs (AMD EPYC).", "r²SCAN single point with band energies (20 atoms, 72 k-points, bands at 4 k-points): 7 s on 4 vCPUs (AMD EPYC).", "Together these used 7.1 vCPU-minutes."]}}